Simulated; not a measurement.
{"step": "CH2CHC* → CH2* + CHC*", "covered_by": "SiCl*, 11 in the cell, or 9.4 a nm²", "face": "CoSi(100)", "about": "Part of a network of reactions for the thermal atomic layer deposition of CoSi on itself. The slab was cut from the crystal at rev-vdW-DF2's lattice (a = 4.419 Å), and is 7.5 Å thick, with its lowest 50% of atoms held and Co and Si outermost. In rev-vdW-DF2 it had the lowest surface energy, by only 1 to 3%, of 29 endings of 6 low-index faces that aren't polar, each in its smallest cell, at chemical potentials midway between those of the film's equilibria with its two neighbouring solids. In rev-vdW-DF2's tests of this slab with Cl, CO and an adatom, a finer k-mesh than the energies' moved an energy of adsorption by up to 0.008 eV (0.5%), a wider cell (where the site was the same) by 0.005 eV (0.3%), and more held layers by 0.01 eV (0.7%), where the percentages are of those energies' mean size. The clean slab has no moment in rev-vdW-DF2, but r²SCAN+rVV10 has a magnetic state that is 20 meV an atom lower, which isn't used.", "method": "Plane-wave PAW DFT in our DFT code. rev-vdW-DF2 made the structures and vibrations, from starts that learned potentials proposed, and r²SCAN+rVV10, optB88-vdW and RPBE are single points on those structures. optB88-vdW is close kin to rev-vdW-DF2, so their agreement shows little. RPBE has no dispersion, so it binds large fragments too weakly, to the slab and to each other. A star marks what is adsorbed. Energies are electronic, with no zero-point energy unless they say so. PET-MAD ran with D3 dispersion. The slab is Co48Si48, with its lowest 48 atoms held, in a cell of 1.17 nm² by 25 Å, with a dipole correction. Its k-mesh is 2×2 shifted for structures and 3×3 for energies, which are extrapolated from a Gaussian smearing of 0.2 eV. Each energy had a search for lower electronic states. rev-vdW-DF2's also tested for a magnet, and the other methods have spin only where it found one. In a bond or a structure the slab's atoms are marked (s) and the layer's (l), and z is from the slab's highest atom under the layer alone. Atoms count as bonded within 1.22 times the sum of their covalent radii plus 0.1 Å, and hollows of different stacking aren't told apart. Wavenumbers are with the slab held still, so by the reduced mass the stretch of a bond to one of its atoms is too low, by up to about half where that atom is much the lighter. The layer is held still too, so the stretch of a heavy atom's bond to one of its light atoms can be several times too low. The layer's copies are spectators, and whatever the equation names is added to them. Every structure has that same count, which stay whole on the slab but are arranged anew, and its energy is taken against the layer alone, as its own search arranged it, which needn't be the lowest way. What is added can squeeze the spectators into the rest of a small cell, which can cost more than on a wide face at this coverage. Only a metal atom that is added, bare or in a complex, may bond to spectators, and not if one of its ligands is their like. Any other bond to one counts as another species, and so as another step. Whether such a layer would form, or last at a process's temperature, isn't tested here. Each reactant and product is at its lowest found, in a cell of its own with the whole layer.", "the_layer_alone_in_rev-vdW-DF2": {"copies_by_their_bonds": {"Si to 2 Co and 3 Si": 5, "Si to 1 Co and 1 Si": 4, "Si to 3 Co and 2 Si": 1, "Si to 1 Co and 2 Si": 1}, "contacts_of_bonding_length_between_copies": {"Si–Si": 8}}, "search": "The learned potential PET-MAD began 36 scans and 80 guesses with the bonds half made, tried tops in 64 further arrangements of the spectators, and refined the lowest.", "known_errors": ["Against 15 barriers of small molecules on Ru, Rh, Ir and NiAl, derived from measurements (three are those of functionals that match molecular beams, one of them RPBE), the mean absolute error was 0.41 eV (46% of the mean size) in rev-vdW-DF2, 0.50 (55%) in r²SCAN+rVV10, 0.35 (39%) in optB88-vdW and 0.16 (18%) in RPBE. On average rev-vdW-DF2 put the 7 from the gas 0.56 eV (77%) too low, the 5 splittings on the surface 0.29 eV (31%) too low and the 3 recombinations 0.28 eV (22%) too high. In rev-vdW-DF2, 29 differences between them of over 0.2 eV (0.87 on average) were 58% off, and 86% had the right sign. So rev-vdW-DF2 missed our pass mark (0.2 eV and 25%, with differences under 50% off and 85% right in sign). RPBE met it. Trends between faces are barely tested. No measured case had a halogen, a precursor or a large ligand, or was on Mo or a silicide.", "That check is of clean faces. Among spectators only two values were checked, water's binding among O on Ru and CO's barrier to burning among O on Rh (with 0.44 of a layer, against the measured 0.5), and the mean absolute error was 0.18 eV (20% of the mean size) in rev-vdW-DF2, 0.33 (37%) in r²SCAN+rVV10, 0.18 (21%) in optB88-vdW and 0.27 (30%) in RPBE. These are too few for a pass.", "A lower arrangement may exist. A fragment that is no step's reactant has seldom had such a start.", "Of 161 random states and tops on covered faces, a search twice as long from another seed found one lower by over 0.1 eV for 29 (18%), by 1.12 eV at most, and only a higher one for 25. It found one for 1 of the 2 that had none.", "In 14 random cases with no spin in the narrower cells, VASP's r²SCAN+rVV10 gave the saddles' heights over their two ends within 0.008 eV of this program's on average (1.0% of their mean size), and 0.04 eV at worst."], "outcome": "Its barrier is unknown, which doesn't show that the step is slow. The search with the potential found no path from these reactants to these products. That may mean that the layer leaves it no room or reacts with it, or only that the search failed.", "reaction_energy_eV": {"covered": {"rev-vdW-DF2": -0.05, "r²SCAN+rVV10": 0.26, "optB88-vdW": -0.19, "RPBE": -0.12, "range": "0.45 eV, 290% of their mean size (0.45 eV without RPBE)", "signs": "differ"}, "clean": {"rev-vdW-DF2": 0.9, "r²SCAN+rVV10": 0.89, "optB88-vdW": 0.83, "RPBE": 0.67}}, "run_times": ["a search for a fragment's layers with the learned potential PET-MAD (132 atoms): 4,840 s on 16 vCPUs (AMD EPYC).", "anneals by molecular dynamics, and relaxations with a learned potential, and not DFT (118 atoms): 111 s on one shared H100.", "relaxations with a learned potential, and not DFT (118 atoms): 2 s on one shared H100.", "rev-vdW-DF2 relaxation of a slab in our DFT code, 4 runs (118 atoms): 95 to 166 s each on 16 vCPUs (AMD EPYC).", "rev-vdW-DF2 single point on a slab in our DFT code, with a search for lower electronic states (118 atoms): 501 s on 16 vCPUs (AMD EPYC).", "a search for a fragment's poses with the learned potential PET-MAD (102 atoms): 828 s on 16 vCPUs (AMD EPYC).", "a search for a step's saddles with the learned potential PET-MAD, 2 runs (102 to 124 atoms): 950 to 1,985 s each on 16 vCPUs (AMD EPYC).", "a search for a fragment's poses among spectators with the learned potential PET-MAD (124 atoms): 911 s on 16 vCPUs (AMD EPYC)."]}